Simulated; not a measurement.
{"formula": "CsLi(NH2)2", "space_group": "P6_222", "property": "Bader charges", "method": {"name": "r²SCAN, with Bader's analysis of the density", "program": "our DFT code", "known_error": "In our tests on over 100 crystals, our DFT code's and VASP's mean charges of an element differed by 0.01 e in the median, and by about 0.3 e at most, in perchlorates, where our DFT code's match a calculation with all the electrons."}, "notes": ["A Bader charge is not an oxidation state: in a salt it's usually smaller, and in an alloy it also counts how the atoms share the space.", "Our own script averages the atoms' charges, and gives any maximum of the density on a bond between two like atoms of a non-metal or metalloid to those atoms.", "The remaining notes are on the crystal's structure and ground state.", "The gap in r²SCAN is typically 20 to 30% too narrow, by our tests."], "values": {"mean_charges_e": {"Cs": 0.81, "Li": 0.89, "N": -1.38, "H": 0.27}, "mean_basin_volumes_Å3": {"Cs": 35.8, "Li": 3.2, "N": 19.0, "H": 4.7}}, "structure": {"cell": {"a": 6.319, "c": 8.3}, "sites": [["Cs", "3c", 0.5, 0, 0], ["Li", "3b", 0, 0, 0.5], ["N", "6i", 0.1439, 0.2878, 0], ["H", "12k", 0.0957, 0.4039, 0.052]], "relaxed_in": "r²SCAN", "starting_structure": "a calculated one from the Materials Project"}, "ground_state": {"method": "r²SCAN", "program": "our DFT code", "energy_above_hull_meV_per_atom": 0, "magnetic_order": "none"}, "run_times": {"this_property": ["Our DFT code, r²SCAN single point with Bader charges (24 atoms, 180 k-points): 14 s on 4 vCPUs (AMD EPYC)."]}}